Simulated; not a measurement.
{"step": "the O vacancy + H₂ → 2 H on its cations", "site": "a vacancy of O", "place": "6.0 Å into the β-Ga₂O₃ from interface 1, β-Ga₂O₃(-201) under amorphous Al₂O₃", "stack": "amorphous Al₂O₃ on β-Ga₂O₃(-201)", "series": ["the reactions of one O vacancy (at O65, a vacancy of O) in a stack of amorphous Al₂O₃ on β-Ga₂O₃(-201), by the reagent", "the step the O vacancy + H₂ → 2 H on its cations, at the O vacancy of β-Ga₂O₃ in a stack of amorphous Al₂O₃ on β-Ga₂O₃(-201), by its depth at interface 1, β-Ga₂O₃(-201) under amorphous Al₂O₃"], "model": "The clean cell has 270 atoms and is 10.6 × 10.6 Å in the plane. It repeats 14 Å of β-Ga₂O₃ and 11 Å of amorphous Al₂O₃, with no vacuum. The periodic stack has 14 Å of β-Ga₂O₃(-201), at its own lattice, and 11 Å of amorphous Al₂O₃, with two abrupt interfaces and no hydrogen. The glass was melted and quenched between the crystal's faces, with springs to keep the crystal whole, on the learned potential NEP89, and then annealed on the learned potential PET-MAD, while a restraint kept the layers from polarising along the normal. This one was chosen from 8 that r²SCAN relaxed, by their energies, gaps, built-in fields and odd coordinations. r²SCAN aged it by keeping whichever of 350 local disturbances lowered it, and relaxed its atoms and its period. It keeps a mean in-plane tension of 4 GPa, the interfaces' own included. It is one model of many possible local structures. The Al₂O₃ has partly ordered, following the crystal, with its O in five planes, so it is no true glass, though its band edges are taken as the glass's.", "method": "Plane-wave PAW DFT in our DFT code, with waves that fade out about a cutoff of 510 eV and end at 561, the one k-point (¼, ¼, ¼) and 0.01 eV of Gaussian smearing. A model of springs sketched routes for this step, with its possible partners and the sides from which they meet. PET-MAD and another learned potential followed those, and proposed 4 routes. The meta-GGA r²SCAN took a single point at each one's top, and relaxed the ends of each, with all atoms free in a fixed lattice. It ran a climbing-image nudged elastic band of five inner images on 3 of them, and the one with about the lowest top is given, with a preference for the named bonds and for low ends. The screened hybrid HSE06 then relaxed that route's ends and band again. The values in the double range-separated hybrid HISS are single points on HSE06's structures. The values in r²SCAN+rVV10 and the GGA RPBE are single points on r²SCAN's structures. The periodic images of each stage's fitted dipole are removed by this study's own model of layered dielectrics. Every functional's start, top and end were solved with a search for lower electronic states. This is one step at one site of one model, and another mechanism can be lower. The energies have no vibrations, tunnelling or temperature.", "known_errors": "Against 10 measured activation energies of H₂'s reaction with dangling bonds and of the H's loss, with zero-point terms, HSE06 was 0.35 eV off on average (16% of their size). That missed our marks, but beat predicting no change between like cases. The others' mean misses were: HISS 0.36 eV (17%), r²SCAN 0.39 eV (18%). At the Si and Ge of a channel, its barriers counted from H₂ in the gas were on average 0.33 eV too low (21%), and its energies to free an H atom 0.48 eV too high (18%). Some of the measured barriers count from H₂ dissolved in the oxide, which could move that first error by 0.1 eV (6%) either way. Those are all in Si, SiGe, SiC or SiO₂, and no other material's, passivant's or step's energy was checked. In 162 cases drawn at random, a wider search from another seed found a top over 0.1 eV lower in r²SCAN for 11, by up to 1.05 eV (65% of its barrier). In 124 cases, VASP's r²SCAN barrier on the same structures differed by 0.01 eV on average (0.9%). A site alone was relaxed once from the clean stack's structure, with no search for lower forms. ", "notes": ["In HSE06 the start's H₂ is stretched, so it is bound to the site and not free.", "In HSE06 the start lies under 0.03 eV below the top, and so is hardly a minimum.", "The two paths differ in whether Ga42–H272 changes, so some of the functionals' spread may come from that.", "In r²SCAN, r²SCAN+rVV10 and RPBE the start has two electrons in the stack's own bands, or on atoms further from the site. Its energy then may depend on this thin cell, so no barrier or reaction energy uses it."], "conventions": "The reaction energy is the end's less the start's. Each is this route's own local minimum, with the reactants or the products side by side, and their lowest form can lie well under it. Atoms keep their numbers in the clean stack, but for added ones and the site's own H, which follow those, and z runs across the layers. Each near atom is given in one periodic image, so a bond may cross the cell's edge. An IAO charge is an atom's charge in our DFT code's intrinsic atomic orbitals.", "bonds_in_HSE06": {"broken": ["Ga42–O136", "H271–H272"], "formed": ["Ga26–H271", "Ga27–H271", "Ga33–H272"]}, "barrier_eV": {"HSE06": 0.01, "HISS": 0.02}, "reverse_barrier_eV": {"HSE06": 1.84, "HISS": 2.13, "r²SCAN": 1.98, "r²SCAN+rVV10": 1.94, "RPBE": 1.54}, "reaction_energy_eV": {"HSE06": -1.82, "HISS": -2.11}, "eV over the neutral site alone and H₂ in the gas": {"start": {"HSE06": 2.72, "HISS": 2.76}, "top": {"HSE06": 2.74, "HISS": 2.78, "r²SCAN": 2.82, "r²SCAN+rVV10": 2.71, "RPBE": 3.2}, "end": {"HSE06": 0.9, "HISS": 0.65, "r²SCAN": 0.85, "r²SCAN+rVV10": 0.77, "RPBE": 1.66}}, "agreement_of_the_functionals": {"spread_of_the_barrier": "0.01 eV, where HSE06's barrier is 0.01 eV", "all_give_the_reaction_energy_one_sign": true}, "paths": {"HSE06": {"distance_along_it_angstrom": [0.0, 0.22, 0.63, 1.04, 1.42, 1.97, 2.2], "uncorrected_energy_eV": [0.0, 0.01, -0.18, -0.98, -1.59, -1.84, -1.85], "lengths_angstrom": {"Ga26–H271": [2.5, 2.4, 2.18, 1.95, 1.82, 1.75, 1.72], "Ga27–H271": [2.56, 2.44, 2.2, 1.93, 1.75, 1.7, 1.72], "Ga33–H271": [2.4, 2.37, 2.3, 2.28, 2.36, 2.6, 2.65], "Ga33–H272": [2.45, 2.45, 2.43, 2.39, 2.25, 1.98, 1.91], "Ga42–O136": [2.18, 2.3, 2.56, 2.72, 2.92, 3.18, 3.2], "Ga42–H272": [1.85, 1.77, 1.6, 1.51, 1.5, 1.53, 1.54], "H271–H272": [0.78, 0.81, 1.0, 1.35, 1.62, 1.73, 1.74]}}, "r²SCAN": {"distance_along_it_angstrom": [0.0, 0.62, 1.11, 1.67, 2.21, 2.69, 3.2], "uncorrected_energy_eV": [0.0, 0.06, -0.13, -0.75, -1.65, -1.9, -1.95], "lengths_angstrom": {"Ga26–H271": [2.64, 2.61, 2.37, 2.1, 1.93, 1.79, 1.71], "Ga27–H271": [2.53, 2.66, 2.38, 2.0, 1.7, 1.67, 1.72], "Ga33–H271": [2.58, 2.47, 2.31, 2.19, 2.27, 2.52, 2.67], "Ga33–H272": [2.31, 2.39, 2.46, 2.42, 2.27, 2.06, 1.88], "Ga42–O136": [2.07, 2.11, 2.34, 2.64, 2.93, 3.18, 3.22], "Ga42–H272": [2.31, 2.02, 1.7, 1.53, 1.5, 1.52, 1.54], "H271–H272": [0.75, 0.76, 0.84, 1.21, 1.61, 1.72, 1.74]}}}, "hydrogen's_vibrations_in_r²SCAN": {"moving_atoms_with_all_others_held": ["H271", "H272"], "harmonic_modes_per_cm": {"start": [271, 361, 400, 621, 814, 4225], "top": [281, 474, 559, 720, 929, 3959], "end": [546, 842, 939, 1332, 1552, 2019], "H₂ in the gas": [4437]}, "note": "The top's unstable mode needs atoms that are held here, so it isn't among these, and the top's zero-point term keeps a mode too many.", "zero_point_energy_to_add_eV": {"barrier": {"H": 0.014, "D": 0.01}, "top_over_H₂_in_the_gas": {"H": 0.15, "D": 0.11}, "reverse_barrier": {"H": -0.019, "D": -0.013}, "reaction_energy": {"H": 0.033, "D": 0.024}}}, "rates": {"about": "Estimates as (kT/h) exp(−barrier/kT), with any zero-point term above, and with no entropy or tunnelling. They are for atoms that already lie as at that end, so the supply of a reactant isn't in them. A barrier under 0.15 eV has none, nor has a path with no top between its ends, or an end that is held or that lies over a dip. The isotope ratio is from the harmonic partition functions of the modes above. An error of 0.1 eV is a factor of 18 at 125 °C, and of 6 at 400 °C.", "reverse at 125 °C": {"log10_per_second": {"HSE06": -10.1, "HISS": -13.8, "r²SCAN": -11.9, "r²SCAN+rVV10": -11.4, "RPBE": -6.3}, "spread_in_decades": 7.5, "rate_over_that_with_D_for_every_moving_H": 0.8}, "reverse at 400 °C": {"log10_per_second": {"HSE06": -0.5, "HISS": -2.7, "r²SCAN": -1.5, "r²SCAN+rVV10": -1.2, "RPBE": 1.8}, "spread_in_decades": 4.5, "rate_over_that_with_D_for_every_moving_H": 0.8}}, "electrons_in_HSE06": {"gap of β-Ga₂O₃, eV": 4.19, "start": {"iao_charges": {"H271": 0.05, "H272": 0.02, "Ga42": 1.1, "Ga33": 1.07, "Ga27": 0.81, "Ga26": 0.84}, "localised orbitals over the valence edge of β-Ga₂O₃": [{"eV": 3.41, "spin": "both", "filling": 1.0, "largest_shares": {"Ga27": 0.17, "Ga26": 0.15, "H271": 0.12, "O75": 0.1}}]}, "top": {"iao_charges": {"H271": 0.06, "H272": -0.02, "Ga42": 1.09, "Ga33": 1.08, "Ga27": 0.82, "Ga26": 0.86}, "localised orbitals over the valence edge of β-Ga₂O₃": [{"eV": 3.41, "spin": "both", "filling": 1.0, "largest_shares": {"Ga27": 0.15, "H271": 0.14, "Ga26": 0.13, "O75": 0.09}}]}, "end": {"iao_charges": {"H271": -0.2, "H272": -0.19, "Ga42": 0.98, "Ga33": 1.1, "Ga27": 1.04, "Ga26": 1.04}, "localised orbitals over the valence edge of β-Ga₂O₃": [{"eV": 1.33, "spin": "both", "filling": 1.0, "largest_shares": {"H271": 0.23, "H272": 0.2, "O75": 0.1, "O105": 0.05}}]}}, "ends_in_HSE06": {"start": [{"atom": "H271", "bonds_angstrom": {"H272": 0.782}}, {"atom": "H272", "bonds_angstrom": {"H271": 0.782, "Ga42": 1.855}, "bond_angles_degrees": [94.3]}, {"atom": "Ga42", "bonds_angstrom": {"O99": 1.804, "O92": 1.804, "O105": 1.819, "H272": 1.855, "O136": 2.177}}, {"atom": "Ga33", "bonds_angstrom": {"O86": 1.887, "O76": 1.936, "O79": 1.982, "O70": 1.989, "O62": 2.044}}, {"atom": "Ga27", "bonds_angstrom": {"O75": 1.965, "O74": 1.988, "O83": 2.006, "O62": 2.107, "O66": 2.239}}, {"atom": "Ga26", "bonds_angstrom": {"O71": 1.975, "O75": 1.976, "O84": 1.983, "O70": 2.103, "O63": 2.257}}], "end": [{"atom": "H271", "bonds_angstrom": {"Ga26": 1.716, "Ga27": 1.722}, "bond_angles_degrees": [115.2]}, {"atom": "H272", "bonds_angstrom": {"Ga42": 1.54, "Ga33": 1.913}, "bond_angles_degrees": [167.6]}, {"atom": "Ga42", "bonds_angstrom": {"H272": 1.54, "O105": 1.829, "O99": 1.838, "O92": 1.841}, "bond_angles_degrees": [96.2, 109.3, 111.7, 112.2, 113.4, 113.6]}, {"atom": "Ga33", "bonds_angstrom": {"O86": 1.892, "H272": 1.913, "O76": 1.914, "O79": 1.941, "O70": 2.021, "O62": 2.115}}, {"atom": "Ga27", "bonds_angstrom": {"H271": 1.722, "O74": 1.908, "O83": 1.956, "O75": 1.958, "O62": 2.019, "O66": 2.19}}, {"atom": "Ga26", "bonds_angstrom": {"H271": 1.716, "O71": 1.908, "O84": 1.939, "O75": 1.977, "O70": 2.029, "O63": 2.227}}]}, "near_atoms_in_HSE06_angstrom": {"start": {"H272": [-0.06, 0.08, 0.05], "H271": [0.32, -0.45, -0.38], "Ga42": [0.46, -0.66, 1.67], "O105": [-0.8, 0.64, 1.85], "O79": [-0.17, 2.07, -1.07], "Ga33": [-0.8, 0.58, -2.23], "O76": [-2.24, -0.02, -1.09], "O99": [2.17, -0.14, 1.4], "O92": [-0.11, -2.35, 1.39], "Ga26": [2.15, -0.5, -2.09], "Ga41": [2.51, 1.56, 0.8], "O63": [2.62, 1.43, -1.02], "Ga27": [0.2, -2.35, -2.09], "Ga43": [-1.82, -2.65, 0.78], "O70": [0.96, 0.93, -3.08], "O66": [-1.73, -2.79, -1.05], "O62": [-1.17, -1.18, -3.19], "Ga32": [1.43, 2.65, -2.03], "O84": [3.31, -1.47, -0.81], "O83": [1.15, -3.56, -0.81], "Ga34": [-2.88, -1.59, -2.12], "O136": [1.37, -1.6, 3.42], "O145": [0.86, 1.1, 3.88], "O86": [-1.84, 1.66, -3.38], "O75": [1.66, -1.95, -3.34], "Ga36": [2.81, -3.12, -0.21], "O150": [-1.32, -1.02, 3.88], "Ga51": [3.19, -1.2, 2.65], "Ga52": [0.9, -3.39, 2.69], "Ga57": [0.33, -0.54, 4.52], "O71": [3.76, 0.18, -3.01], "O74": [-0.53, -3.94, -3.04], "Ga18": [1.13, 0.76, -4.91], "Ga30": [4.38, 1.74, -2.03], "Ga28": [-2.1, -4.52, -2.08]}, "top, those over 0.1 Å from the start": {"H272": [0.0, 0.0, 0.0], "H271": [0.37, -0.52, -0.5]}, "end, those over 0.1 Å from the start": {"H272": [-0.09, -0.08, -0.47], "H271": [0.94, -1.19, -1.33], "Ga42": [0.28, -0.47, 0.98], "O105": [-0.86, 0.71, 1.79], "O79": [-0.18, 2.17, -1.08], "Ga33": [-0.82, 0.64, -2.08], "O76": [-2.34, 0.01, -1.1], "O99": [2.03, -0.12, 1.4], "O92": [-0.12, -2.21, 1.4], "Ga26": [2.29, -0.49, -2.14], "Ga27": [0.19, -2.49, -2.16], "O70": [0.98, 0.82, -2.97], "O62": [-1.06, -1.2, -3.09], "O136": [1.51, -1.72, 3.65], "Ga51": [3.08, -1.18, 2.66], "Ga52": [0.89, -3.28, 2.7], "Ga57": [0.36, -0.55, 4.42]}}, "other_routes_in_r²SCAN": ["Its top lies 0.00 eV over the given one's.", "Its end relaxed to the start's bonds, or most of the way.", "It came to the given one's energies again."], "run_times": ["r²SCAN relaxation in our DFT code (270 atoms): 60 s on 16 vCPUs (AMD EPYC).", "r²SCAN single point with a search for lower states in our DFT code, 6 runs (269 to 271 atoms): 108 to 806 s each on 16 vCPUs (AMD EPYC, AMD EPYC 9755, Intel Xeon).", "sketches of the reaction's routes from a model of springs: 3 s on 2 vCPUs (Intel Xeon).", "searches for saddles and their ends with a learned potential, and not DFT (271 atoms): 79 s on one shared H100.", "search of the reaction's routes with the learned potential PET-MAD (271 atoms): 840 s on 16 vCPUs (AMD EPYC).", "r²SCAN single point in our DFT code, 4 runs (271 atoms): 39 to 142 s each on 16 vCPUs (AMD EPYC, Intel Xeon, Intel Xeon 6975P-C).", "r²SCAN relaxation of a reaction's end in our DFT code, 9 runs (269 to 271 atoms): 75 to 325 s each on 16 vCPUs (AMD EPYC, AMD EPYC 9755, AMD EPYC 9R45, Intel Xeon 6975P-C).", "r²SCAN elastic band in our DFT code, 3 runs (271 atoms): 1,106 to 3,112 s each on 16 vCPUs (AMD EPYC, Intel Xeon).", "HSE06 relaxation in our DFT code (270 atoms): 278 s on 16 vCPUs (AMD EPYC).", "HSE06 single point with a search for lower states in our DFT code (270 atoms): 558 s on 32 vCPUs (AMD EPYC).", "HSE06 relaxation of a reaction's end in our DFT code, 2 runs (271 atoms): 735 to 3,238 s each on 16 vCPUs (AMD EPYC 9755, Intel Xeon).", "HSE06 elastic band in our DFT code (271 atoms): 1,951 s on 32 vCPUs (AMD EPYC).", "HSE06 single point with a search for lower states in our DFT code, 5 runs (269 to 271 atoms): 36 to 52 s each on one H100.", "HSE06 relaxation of a reaction's end in our DFT code (269 atoms): 17 s on one H100.", "HISS single point with a search for lower states in our DFT code, 5 runs (269 to 271 atoms): 52 to 81 s each on one H100.", "HISS single point with a search for lower states in our DFT code (270 atoms): 734 s on 32 vCPUs (AMD EPYC).", "RPBE single point with a search for lower states in our DFT code, 6 runs (269 to 271 atoms): 82 to 442 s each on 16 vCPUs (AMD EPYC, Intel Xeon).", "r²SCAN+rVV10 single point with a search for lower states in our DFT code, 6 runs (269 to 271 atoms): 162 to 1,030 s each on 16 vCPUs (Intel Xeon).", "r²SCAN displacements of hydrogen in our DFT code, 3 runs (271 atoms): 333 to 507 s each on 16 vCPUs (Intel Xeon)."]}